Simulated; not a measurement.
{"formula": "HgS", "space_group": "Pmn2_1", "property": "orbital make-up of the electronic states", "method": {"name": "r²SCAN+rVV10, with Löwdin's projections of the states", "program": "our DFT code", "known_error": "In our tests on 61 crystals, our DFT code and VASP agreed within 0.05 eV on a centre and 1 point on a share nine times in ten, but another choice of orbitals often changes a share by 10 to 60% of itself, and typically moves a centre by 0.1 eV, or by 0.3 for an early metal's d and 0.7 for a metal's p."}, "notes": ["Our DFT code projects the states on free atoms' orbitals, made orthogonal by Löwdin's method, and our own script averages over energy, so counts and shares are approximate.", "A shell's centre is the mean energy of the middle 80% of its filled states, over all its element's atoms, and its marks are the means around their 10% and 90% points. Its count includes its share of the bonds, so a formally empty shell has one too.", "Energies are from the valence-band top, and states are counted down to −17 eV. A shell may have gaps between its marks, so its centre is a mean and needn't be a level. Weight in a distant band can pull a mark far out, and the centre too.", "The shares of the highest filled and the lowest empty state are means over any states that are degenerate with them. Those within 0.3 eV can differ, since a flatter band nearby can outweigh that state.", "These states are calculated without spin–orbit coupling, which would split Hg 5d.", "The remaining notes are on the crystal's structure and ground state.", "Without spin–orbit coupling, a narrow gap in r²SCAN+rVV10 of a compound of Sb, Te, Hg or Tl can be too wide as well as too narrow."], "caution": "Some of these results are doubtful; see the notes after them.", "values": {"filled_shells": {"Hg 5d": {"electrons_per_atom": 9.9, "centre_eV": -6.36, "lower_mark_eV": -7.2, "upper_mark_eV": -5.0}, "S 3p": {"electrons_per_atom": 5.0, "centre_eV": -2.38, "lower_mark_eV": -6.4, "upper_mark_eV": -0.4}}, "shares_within_0.3_eV_of_the_valence_band_top_percent": {"S 3p": 85, "Hg 5d": 11, "the rest": 5}, "shares_within_0.3_eV_of_the_conduction_band_bottom_percent": {"S 3p": 41, "Hg 5d": 7, "the rest": 51}, "shares_of_the_highest_filled_state_percent": {"S 3p": 84, "Hg 5d": 11, "the rest": 5}, "shares_of_the_lowest_empty_state_percent": {"S 3p": 43, "Hg 5d": 9, "the rest": 48}}, "structure": {"cell": {"a": 11.382, "b": 3.986, "c": 6.278}, "sites": [["Hg", "2a", 0, -0.0986, 0], ["Hg", "4b", 0.1738, 0.2445, 0.4045], ["S", "2a", 0, 0.6007, 0.3512], ["S", "4b", 0.1759, 0.1744, -0.163]], "relaxed_in": "r²SCAN+rVV10", "starting_structure": "a calculated one from the Alexandria database"}, "ground_state": {"method": "r²SCAN+rVV10", "program": "our DFT code", "energy_above_hull_meV_per_atom": 82, "magnetic_order": "none"}, "notes_on_the_results": {"notes": ["The rest of the states lies in shells that aren't named, such as most elements' outer s, or in no orbital, as between the atoms. At the conduction-band bottom it is so large that the named shells are a poor description. Most metals' empty p shells aren't projected on, so their neighbours' counts and shares take in part of that weight.", "The remaining notes are on the crystal's structure and ground state.", "The crystal's relaxation moved far from the starting structure.", "The crystal's strongest bonds, judged by their lengths, formed chains before its relaxation, and now form a three-dimensional network.", "The crystal lies 82 meV per atom above another structure of this formula, a measured one (COD 9012082) in space group P3_221."]}, "run_times": {"this_property": ["Our DFT code, r²SCAN+rVV10 single point with density of states (12 atoms, 120 k-points, 630-point k-mesh for the density of states): 36 s on 16 vCPUs (AMD EPYC)."]}}